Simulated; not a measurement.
{"formula": "Na6ICl5", "space_group": "C2/m", "property": "spin–orbit splittings at the band edges", "method": {"name": "r²SCAN with spin–orbit coupling", "program": "dft", "known_error": "In our tests on 11 semiconductors with no atom heavier than tellurium, r²SCAN's split-off energies were typically 5% under the measured ones (in Carrier and Wei, arXiv:cond-mat/0403409), while its gaps are usually too narrow, and its spin splittings have had only one test against measurement (Sakano et al., arXiv:1205.3005)."}, "notes": ["The bands, and so the gap, were made self-consistent with spin–orbit coupling, with no atom moved.", "The crystal has an inversion, which with time reversal keeps every level twofold, so no band's spins are split.", "Coordinates of k are in the reciprocal axes of the conventional cell.", "The remaining notes are on the crystal's structure and ground state.", "The gap of a halide in r²SCAN+rVV10 is typically 25 to 35% too narrow, by our tests.", "With spin–orbit coupling a gap in r²SCAN+rVV10 is usually too narrow, so it needn't be nearer the real one than the gap without."], "structure": {"cell": {"a": 7.023, "b": 12.153, "c": 7.008, "beta": 109.55}, "sites": [["Na", "4i", 0.267, 0, 0.738], ["Na", "8j", 0.2358, 0.3221, 0.7423], ["I", "2a", 0, 0, 0], ["Cl", "2d", 0, 0.5, 0.5], ["Cl", "4g", 0, 0.3336, 0], ["Cl", "4h", 0, 0.1654, 0.5]], "relaxed_in": "r²SCAN+rVV10", "starting_structure": "a calculated one from the Alexandria database"}, "values": {"r²SCAN_gap_without_the_coupling_eV": 5.11, "r²SCAN_gap_with_the_coupling_eV": 4.91, "valence_top_at": "Γ", "conduction_bottom_at": "Γ", "valence_spin_splitting_meV": 0, "valence_spin_splitting_coefficient_α_eV_Å": 0, "conduction_spin_splitting_meV": 0, "conduction_spin_splitting_coefficient_α_eV_Å": 0}, "ground_state": {"method": "r²SCAN+rVV10", "program": "dft", "energy_above_hull_meV_per_atom": 26, "magnetic_order": "none"}, "notes_on_the_results": {"notes": ["Without the coupling, the valence edge at the zone-boundary point k = (0, 1, 0) has three levels within 432 meV. With it, the second pair of levels there lies 237 meV lower than the first, and the third 890 meV lower. The closest fit to one threefold level has a split-off energy of 701 meV. That doesn't count as a value, since levels so far apart may be unrelated, and fit by chance.", "Without the coupling, the conduction edge isn't a threefold level that lies clear of the other bands, so it gets no split-off energy."]}, "run_times": {"this_property": ["r²SCAN single point, 2 runs (12 atoms): 9 s (36 k-points) and 26 s (135 k-points) on 4 vCPUs (Intel Xeon).", "r²SCAN single point with band energies (12 atoms, 36 k-points, bands at 65 k-points): 8 s on 16 vCPUs (Intel Xeon).", "r²SCAN single point with band energies (12 atoms, 36 k-points, bands at 18 k-points): 14 s on 4 vCPUs (Intel Xeon).", "r²SCAN+SOC single point with band energies (12 atoms, 36 k-points, with a search for the band edges over many further k-points): 16 s on 16 vCPUs (Intel Xeon).", "Together these used 9.7 vCPU-minutes."]}}